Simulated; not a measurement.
{"formula": "AgFeCr2O8", "space_group": "P-3m1", "property": "band gap and magnetic moments under pressure", "method": {"name": "r²SCAN+U (U = 2.5 eV on Fe and 1 eV on Cr), from cells of slightly less and more volume with the shape and atoms relaxed, at 0 K", "program": "dft", "known_error": "In our tests of r²SCAN on nine mostly stiff crystals without moments, the gap's dE/d ln V was on average 1.0 eV from the measured one and its dE/dP 7 meV per GPa, though a soft crystal's error per GPa can be many times that, and those tests say nothing of a magnet's slopes."}, "notes": ["The remaining notes are on the crystal's structure and ground state.", "In our tests on oxides, the gap in r²SCAN with a U missed measured ones by 0.5 eV on average, and was about as often too wide as too narrow.", "r²SCAN+U can choose the wrong magnetic order, or give one to a crystal that really has none."], "caution": "Some of these results are doubtful; see the notes after them.", "structure": {"cell": {"a": 5.475, "c": 6.312}, "sites": [["Ag", "1a", 0, 0, 0], ["Fe", "1b", 0, 0, 0.5], ["Cr", "2d", "1/3", "2/3", 0.2261], ["O", "2d", "1/3", "2/3", 0.9751], ["O", "6i", 0.1667, 0.8333, 0.3087]], "relaxed_in": "r²SCAN+U (U = 2.5 eV on Fe and 1 eV on Cr)", "starting_structure": "a calculated one from the Alexandria database"}, "values": {"gap_slope_with_pressure_meV_per_GPa": -64.7, "gap_slope_with_log_volume_eV": 3.84, "least_direct_gap_slope_with_log_volume_eV": 4.45, "log_moment_slope_with_log_volume": 0.0, "hydrostatic_bulk_modulus_GPa": 59.4}, "ground_state": {"method": "r²SCAN+U", "program": "dft", "energy_above_hull_meV_per_atom": 27, "band_gap_eV": 1.22, "magnetic_order": "ferromagnetic", "kind_of_order_is_decided_in_this_method": false}, "notes_on_the_results": {"notes": ["With 2% less and more volume (steps of 0.02 in ln V), and the shape and atoms relaxed, in the same magnetic order, the pressure changes by +1.28 and −1.10 GPa, which is a bulk modulus of 59.4 GPa. Each 1% of volume changes a by 0.12% and c by 0.76%.", "The r²SCAN+U gap changes by −77 meV when squeezed and by +76 meV when stretched, so dE/d ln V is 3.84 eV and dE/dP is −64.7 meV per GPa.", "The least direct gap changes by −86 meV when squeezed and by +93 meV when stretched, so its dE/d ln V is 4.45 eV and its dE/dP is −74.9 meV per GPa.", "The integral of the spin density's size, which is 0.42 μB per atom, changes by 0.00% when squeezed and by 0.00% when stretched, so d ln m/d ln V is 0.00. The net moment doesn't change.", "A small strain leads to a lower energy, so the structure may be unstable, and these results are for it with its symmetry kept.", "The remaining notes are on the crystal's structure and ground state.", "The magnetic order is undecided, since the lowest states are too close to rank with confidence."]}, "run_times": {"this_property": ["r²SCAN+U relaxation in a fixed cell, 5 runs (12 atoms, 288 k-points, spin-polarised): from 13 s (2 steps) to 21 s (4 steps) on 16 vCPUs (AMD EPYC), summing to 83 s.", "r²SCAN+U single point with band energies, 3 runs (12 atoms, 288 k-points, bands at 44 k-points, spin-polarised): 11 to 15 s each on 16 vCPUs (AMD EPYC), summing to 38 s.", "Together these used 32 vCPU-minutes."]}}